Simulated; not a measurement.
{"material": "amorphous SiO₂/largely crystalline HfO₂ with an oxide layer of 50% Dy and 50% V", "family": "dipole layers between amorphous silica and largely crystalline hafnia", "design": {"dopant": "Dy", "codopant": "V", "share": 50}, "added_cations_1e14_per_cm2": {"Dy": 3.63, "V": 3.63}, "method": "Learned potentials made this structure. NEP89 quenched the two films, and PET-MAD relaxed them, and then, with every mass set to 25 u, melted the middle of the stack at 5000 K, held it at 3200 K for 4.5 ps, cooled it to 1400 K in 9 ps and then to 100 K, and relaxed it. r²SCAN in our DFT code at 500 eV (PAW, Γ point, dipole correction) then relaxed it for up to 12 steps, towards 0.12 eV/Å. Atoms tagged 0 stayed where the potentials put them, and those tagged 2 moved as one body. The undoped stacks' and crystalline oxides' values were calculated beforehand in our DFT code, with the same PAW files. A threshold shift is the vacuum step of a blank, which is the same stack with a layer of HfO₂, less this stack's. The learned potential is poor for open 4f shells, so it melted Y in place of Dy, and only the DFT relaxation tells the two apart. There Dy is trivalent, with its 4f electrons held in the core, so their levels are left out of the gap.", "check_against_measurements": "This method missed its check: for six elements, differences between mean shifts were 0.32 V off, where 0.25 was allowed and predicting no change gives 0.44. That supports a large change's direction, and not its size. The other quantities are unchecked. Measured with Dy alone, in other stacks: about −0.25 V from a 1 nm cap, of which an unknown share reached the interface (Van Elshocht et al., Journal of Vacuum Science and Technology B 27, 209, 2009). No measured shift was compared for V.", "limits": "There is no silicon channel, gate metal or fixed charge, and the layer was put at the interface by hand. The potentials have no explicit long-range electrostatics. PET-MAD's energies favour large dipoles more than r²SCAN's do, so it probably exaggerates differences between layers. The slab's free faces can set its gap. The melt's height is fixed by an assumed volume for each oxide, which the added thickness mostly repeats.", "note": "This is one small glass. Its step scatters from glass to glass by 0.6 to 1.2 V, depending on the layer, so only the mean of many is a prediction. A state's shares are as our DFT code divides it among the atoms, and another division would give other shares.", "caution": "Some of these results are doubtful; see the notes after them.", "zero_of_the_shifts": "The blank only adds HfO₂ to HfO₂, which should shift nothing, yet its vacuum step lies 0.26 ± 0.05 V from that of the stack with no layer, for an unknown cause. So the zero of these shifts is unsure by about that much, and those from the blank were mostly more negative than the measured ones.", "threshold_shift_of_all_cells_V": {"mean": -0.297, "standard_error": 0.083, "cells": 126, "mean_from_the_stack_with_no_layer": -0.037}, "r2SCAN": {"vacuum_step_hafnia_less_silica_eV": -2.082, "slab_gap_eV": 2.165, "highest_filled_state_shares": {"O": 0.96, "Si": 0.03, "Hf": 0.0, "Dy": 0.0, "V": 0.0}, "lowest_empty_state_shares": {"O": 0.25, "Si": 0.0, "Hf": 0.02, "Dy": 0.01, "V": 0.71}, "threshold_shift_V": 1.116, "largest_force_left_eV_per_angstrom": 0.112, "dopants": {"Dy": {"effective_coordination_number": 5.56, "oxygen_bond_angstrom": 2.257, "share_of_its_oxygens_on_Si": 0.43, "share_of_its_oxygens_on_Hf": 0.48}, "V": {"effective_coordination_number": 4.2, "oxygen_bond_angstrom": 1.742, "share_of_its_oxygens_on_Si": 0.47, "share_of_its_oxygens_on_Hf": 0.24}}, "Si_O_Si_bridges": 39, "oxygens_on_one_Si": 19, "O_O_bonds": 0}, "HSE06_on_that_structure": {"vacuum_step_hafnia_less_silica_eV": -2.22, "slab_gap_eV": 3.447}, "structure_from_the_learned_potentials": {"cell_angstrom": [10.5, 10.5, 29.0], "elements": "O Si Si Si O O O Si O O O O O O O Si O O Si Si O O Si O O Si O O Si O Si O Si O Si O O O Si O O O O O Si Si O O O Si O O O O Si O O Si O O O O O Si O Si O Si Si Si O O O O Hf O O O Hf Hf O Hf O Hf Hf O O Hf O O O O Hf O O O O Hf Hf O O O Hf O O Hf O O O O Hf O Hf Hf O O Hf Hf Hf O O O O O O O O O Hf O O Hf Hf Hf Hf O O O O Hf O O O O O O O O O Dy O V O O Dy Dy O O O O V O O V V O O Dy", "tags": "000101011001010100111011011100010111100000010000100101010111101011000101121212111112222212121112122222221121222112121211212212111121221211222111111111111111111111111111", "positions_angstrom": [[7.743, 0.365, 5.348], [9.655, 6.299, 7.967], [7.18, 1.645, 6.224], [5.51, 8.71, 13.244], [1.966, 5.513, 5.551], [2.592, 3.798, 9.483], [10.245, 7.582, 7.182], [1.519, 8.914, 9.862], [2.324, 0.875, 10.783], [6.762, 8.245, 5.154], [7.498, 1.3, 7.802], [0.312, 10.023, 10.102], [8.402, 5.485, 7.317], [2.259, 0.865, 13.493], [0.429, 5.288, 7.889], [1.732, 10.391, 14.629], [3.124, 0.401, 6.575], [3.268, 7.054, 7.313], [7.441, 7.493, 18.836], [1.518, 3.656, 10.706], [4.95, 7.787, 12.016], [9.973, 4.476, 5.597], [4.622, 6.457, 11.114], [3.087, 6.037, 11.349], [5.882, 6.712, 7.141], [8.949, 6.751, 11.028], [7.903, 7.965, 11.284], [7.377, 10.154, 9.916], [1.796, 0.036, 7.445], [5.55, 1.588, 6.024], [4.544, 6.226, 7.9], [1.115, 7.324, 9.587], [3.195, 3.532, 7.991], [9.114, 6.642, 9.436], [9.392, 10.309, 13.776], [0.356, 2.501, 10.403], [8.982, 10.328, 12.182], [1.057, 1.199, 8.339], [6.973, 10.341, 8.35], [4.412, 6.795, 5.015], [4.245, 4.676, 7.517], [9.366, 8.758, 5.163], [4.045, 2.17, 8.1], [5.584, 5.247, 11.632], [7.913, 9.271, 5.743], [8.308, 4.665, 5.919], [7.144, 5.593, 5.116], [2.264, 9.379, 8.49], [2.263, 3.125, 12.054], [2.872, 6.86, 5.735], [5.365, 10.351, 7.992], [4.788, 6.564, 9.487], [7.734, 9.245, 7.392], [4.446, 1.614, 12.192], [6.051, 6.814, 5.53], [0.811, 5.078, 10.97], [7.751, 3.126, 5.894], [7.764, 9.565, 11.385], [2.204, 8.519, 11.282], [7.034, 2.994, 12.608], [8.149, 9.087, 18.948], [1.903, 3.441, 6.979], [10.28, 7.197, 11.839], [0.908, 4.65, 6.456], [8.614, 5.251, 16.899], [2.873, 1.61, 12.148], [0.64, 10.018, 6.474], [0.274, 8.526, 5.983], [4.538, 0.976, 7.142], [0.926, 1.052, 9.946], [1.712, 7.989, 5.345], [6.521, 9.781, 12.434], [8.923, 4.168, 19.855], [2.228, 5.766, 22.164], [10.143, 2.394, 19.706], [10.201, 2.271, 21.958], [8.881, 0.349, 16.932], [2.228, 9.266, 22.167], [4.952, 2.092, 19.804], [5.039, 5.85, 19.869], [3.507, 0.522, 19.804], [10.395, 5.715, 19.903], [0.445, 9.306, 18.123], [3.694, 9.265, 23.564], [6.358, 0.522, 22.462], [7.474, 2.273, 22.165], [4.946, 5.771, 21.98], [6.358, 7.52, 22.463], [7.028, 5.222, 14.048], [4.989, 0.519, 23.937], [6.575, 2.285, 18.598], [7.804, 4.022, 23.981], [9.985, 9.252, 19.878], [5.796, 3.979, 20.301], [0.923, 3.969, 20.348], [7.471, 9.272, 22.168], [4.516, 7.064, 16.843], [3.694, 2.265, 23.564], [8.951, 2.27, 23.545], [10.243, 7.521, 23.912], [7.803, 0.523, 23.98], [10.199, 5.77, 21.957], [3.693, 5.765, 23.562], [4.946, 9.271, 21.981], [9.052, 2.699, 17.82], [1.931, 0.227, 18.414], [2.546, 7.515, 23.981], [1.451, 0.605, 16.071], [2.546, 4.015, 23.98], [4.989, 7.517, 23.938], [1.114, 0.516, 22.445], [6.648, 5.918, 18.594], [2.888, 6.918, 17.975], [1.114, 4.015, 22.443], [10.249, 7.16, 15.299], [2.546, 0.515, 23.985], [7.618, 4.058, 18.299], [8.951, 5.769, 23.545], [0.004, 5.416, 16.385], [6.135, 3.969, 16.719], [10.244, 4.017, 23.913], [8.921, 0.748, 19.815], [10.242, 0.52, 23.913], [4.989, 4.019, 23.939], [6.291, 7.714, 20.133], [4.947, 2.272, 21.982], [3.743, 7.509, 19.802], [0.752, 7.568, 20.365], [4.673, 9.347, 19.726], [3.651, 5.229, 18.677], [2.229, 2.264, 22.167], [7.495, 0.492, 18.355], [1.113, 7.516, 22.443], [8.95, 9.27, 23.545], [10.242, 1.863, 16.305], [7.473, 5.771, 22.166], [0.894, 5.904, 18.118], [0.896, 1.937, 18.148], [7.804, 7.52, 23.979], [6.358, 4.021, 22.463], [10.199, 9.27, 21.958], [3.216, 9.154, 17.92], [0.894, 0.358, 20.236], [0.319, 3.664, 15.704], [6.07, 0.489, 20.34], [8.876, 6.943, 19.417], [5.788, 9.774, 18.126], [4.088, 2.118, 17.857], [8.372, 5.347, 11.612], [9.138, 8.779, 16.472], [2.553, 9.01, 15.062], [1.447, 6.764, 11.239], [4.506, 2.589, 15.079], [0.396, 9.55, 14.093], [4.839, 9.146, 16.179], [6.372, 6.101, 15.97], [9.667, 1.268, 14.425], [6.193, 1.038, 16.185], [5.907, 7.794, 14.529], [7.343, 7.737, 17.15], [1.446, 7.563, 14.764], [2.053, 6.494, 15.948], [8.349, 9.437, 14.608], [5.228, 2.44, 16.55], [7.006, 4.653, 12.494], [4.747, 9.911, 14.06], [1.756, 6.859, 13.363], [5.858, 1.333, 13.64]]}, "structure_after_r2SCAN": {"cell_angstrom": [10.5, 10.5, 29.0], "elements": "O Si Si Si O O O Si O O O O O O O Si O O Si Si O O Si O O Si O O Si O Si O Si O Si O O O Si O O O O O Si Si O O O Si O O O O Si O O Si O O O O O Si O Si O Si Si Si O O O O Hf O O O Hf Hf O Hf O Hf Hf O O Hf O O O O Hf O O O O Hf Hf O O O Hf O O Hf O O O O Hf O Hf Hf O O Hf Hf Hf O O O O O O O O O Hf O O Hf Hf Hf Hf O O O O Hf O O O O O O O O O Dy O V O O Dy Dy O O O O V O O V V O O Dy", "tags": "000101011001010100111011011100010111100000010000100101010111101011000101121212111112222212121112122222221121222112121211212212111121221211222111111111111111111111111111", "positions_angstrom": [[7.743, 0.365, 5.348], [9.655, 6.299, 7.967], [7.18, 1.645, 6.224], [5.34, 8.746, 13.114], [1.966, 5.513, 5.551], [2.553, 3.792, 9.467], [10.245, 7.582, 7.182], [1.455, 8.925, 9.826], [2.252, 0.896, 10.764], [6.762, 8.245, 5.154], [7.498, 1.3, 7.802], [0.248, 10.032, 10.056], [8.402, 5.485, 7.317], [2.156, 0.906, 13.418], [0.429, 5.288, 7.889], [1.589, 10.423, 14.512], [3.124, 0.401, 6.575], [3.268, 7.054, 7.313], [7.183, 7.573, 18.604], [1.433, 3.673, 10.646], [4.805, 7.837, 11.884], [9.973, 4.476, 5.597], [4.523, 6.451, 11.075], [2.988, 6.023, 11.284], [5.882, 6.712, 7.141], [8.852, 6.736, 10.983], [7.767, 7.911, 11.274], [7.326, 10.135, 9.898], [1.796, 0.036, 7.445], [5.55, 1.588, 6.024], [4.544, 6.226, 7.9], [1.033, 7.347, 9.549], [3.195, 3.532, 7.991], [9.056, 6.686, 9.399], [9.273, 10.307, 13.636], [0.274, 2.511, 10.354], [8.897, 10.293, 12.053], [1.057, 1.199, 8.339], [6.973, 10.341, 8.35], [4.412, 6.795, 5.015], [4.245, 4.676, 7.517], [9.366, 8.758, 5.163], [4.045, 2.17, 8.1], [5.471, 5.268, 11.682], [7.913, 9.271, 5.743], [8.308, 4.665, 5.919], [7.144, 5.593, 5.116], [2.264, 9.379, 8.49], [2.148, 3.168, 12.019], [2.872, 6.86, 5.735], [5.365, 10.351, 7.992], [4.776, 6.548, 9.475], [7.734, 9.245, 7.392], [4.362, 1.689, 12.099], [6.051, 6.814, 5.53], [0.708, 5.093, 10.888], [7.751, 3.126, 5.894], [7.66, 9.511, 11.341], [2.104, 8.523, 11.257], [6.951, 3.006, 12.608], [7.909, 9.163, 18.698], [1.903, 3.441, 6.979], [10.171, 7.186, 11.803], [0.908, 4.65, 6.456], [8.367, 5.304, 16.708], [2.79, 1.673, 12.099], [0.64, 10.018, 6.474], [0.274, 8.526, 5.983], [4.538, 0.976, 7.142], [0.863, 1.062, 9.926], [1.712, 7.989, 5.345], [6.407, 9.792, 12.356], [8.659, 4.231, 19.618], [1.962, 5.83, 21.911], [9.871, 2.463, 19.475], [9.935, 2.335, 21.705], [8.659, 0.387, 16.703], [1.962, 9.331, 21.914], [4.675, 2.153, 19.566], [4.78, 5.914, 19.617], [3.245, 0.593, 19.599], [10.126, 5.78, 19.653], [0.209, 9.358, 17.885], [3.428, 9.329, 23.312], [6.092, 0.586, 22.21], [7.208, 2.337, 21.912], [4.68, 5.835, 21.728], [6.092, 7.584, 22.21], [7.035, 5.296, 13.971], [4.723, 0.583, 23.684], [6.279, 2.34, 18.358], [7.538, 4.086, 23.728], [9.741, 9.317, 19.632], [5.557, 4.046, 20.048], [0.66, 4.035, 20.099], [7.205, 9.336, 21.915], [4.258, 7.089, 16.704], [3.428, 2.329, 23.312], [8.685, 2.334, 23.292], [9.977, 7.585, 23.659], [7.537, 0.587, 23.727], [9.933, 5.834, 21.705], [3.427, 5.829, 23.31], [4.68, 9.335, 21.728], [8.748, 2.72, 17.597], [1.702, 0.306, 18.185], [2.28, 7.579, 23.728], [1.256, 0.654, 15.933], [2.28, 4.08, 23.728], [4.723, 7.581, 23.685], [0.848, 0.58, 22.193], [6.407, 5.988, 18.356], [2.596, 6.97, 17.801], [0.848, 4.079, 22.19], [10.028, 7.22, 15.063], [2.28, 0.579, 23.733], [7.34, 4.106, 18.09], [8.685, 5.833, 23.292], [-0.263, 5.47, 16.131], [5.839, 4.038, 16.522], [9.978, 4.081, 23.66], [8.668, 0.81, 19.583], [9.976, 0.584, 23.66], [4.723, 4.083, 23.686], [6.043, 7.798, 19.88], [4.681, 2.336, 21.729], [3.504, 7.565, 19.608], [0.516, 7.622, 20.109], [4.413, 9.413, 19.491], [3.341, 5.273, 18.506], [1.963, 2.328, 21.914], [7.252, 0.576, 18.102], [0.847, 7.58, 22.19], [8.684, 9.334, 23.292], [10.017, 1.91, 16.114], [7.207, 5.835, 21.913], [0.602, 5.95, 17.876], [0.632, 2.012, 17.943], [7.538, 7.584, 23.727], [6.092, 4.085, 22.211], [9.933, 9.334, 21.705], [2.978, 9.207, 17.758], [0.641, 0.407, 19.997], [0.055, 3.708, 15.497], [5.802, 0.562, 20.103], [8.622, 7.021, 19.178], [5.542, 9.861, 17.898], [3.792, 2.132, 17.615], [8.277, 5.307, 11.506], [8.93, 8.799, 16.324], [2.398, 9.046, 14.955], [1.352, 6.769, 11.199], [4.252, 2.623, 14.87], [0.274, 9.557, 13.96], [4.603, 9.141, 16.012], [6.142, 6.152, 15.802], [9.531, 1.28, 14.234], [5.999, 1.149, 15.968], [5.687, 7.808, 14.391], [7.071, 7.822, 16.929], [1.239, 7.628, 14.592], [1.828, 6.568, 15.79], [8.203, 9.454, 14.447], [4.959, 2.501, 16.34], [6.937, 4.662, 12.445], [4.577, 9.947, 13.915], [1.654, 6.873, 13.242], [5.755, 1.333, 13.547]]}, "notes_on_the_results": {"known_limit": "Where our DFT code holds a lanthanide's 4f shell in the core, it uses pslibrary's PAW files with an added f projector. That projector was set by agreement with VASP, so a repeat in VASP isn't wholly independent. "}, "run_times": ["melt and quench of 2 cells with the learned potential PET-MAD, 64 runs (168 atoms): 2,543 to 5,725 s each on 4 vCPUs (AMD EPYC, Intel Xeon).", "r²SCAN relaxation in our DFT code, 128 runs (168 atoms): 115 to 1,198 s each on 16 vCPUs (AMD EPYC, Intel Xeon).", "HSE06 single point in our DFT code, 4 runs (168 atoms): 693 to 1,513 s each on 16 vCPUs (AMD EPYC, Intel Xeon)."]}